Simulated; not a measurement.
{"formula": "C2H10Ga2Ge4N2O12", "space_group": "P-1", "property": "spin–orbit splittings at the band edges", "method": {"name": "r²SCAN with spin–orbit coupling", "program": "dft", "known_error": "In our tests on 11 semiconductors with no atom heavier than tellurium, r²SCAN's split-off energies were typically 5% under the measured ones (in Carrier and Wei, arXiv:cond-mat/0403409), while its gaps are usually too narrow, and its spin splittings have had only one test against measurement (Sakano et al., arXiv:1205.3005)."}, "notes": ["The bands, and so the gap, were made self-consistent with spin–orbit coupling, with no atom moved.", "The crystal has an inversion, which with time reversal keeps every level twofold, so no band's spins are split.", "Coordinates of k are in the reciprocal axes of the conventional cell.", "The remaining notes are on the crystal's structure and ground state.", "The gap in r²SCAN+rVV10 is typically 20 to 30% too narrow, by our tests."], "values": {"r²SCAN_gap_without_the_coupling_eV": 4.45, "r²SCAN_gap_with_the_coupling_eV": 4.45, "valence_top_at": "zone-boundary point k = (0, 0, 0.5)", "conduction_bottom_at": "Γ", "valence_spin_splitting_meV": 0, "valence_spin_splitting_coefficient_α_eV_Å": 0, "conduction_spin_splitting_meV": 0, "conduction_spin_splitting_coefficient_α_eV_Å": 0}, "structure": {"cell": {"a": 7.129, "b": 7.523, "c": 7.448, "alpha": 114.32, "beta": 99.63, "gamma": 108.61}, "sites": [["N", "2i", 0.122, 0.034, 0.261], ["H", "2i", 0.0212, 0.0855, 0.332], ["H", "2i", 0.0686, 0.8733, 0.2157], ["H", "2i", 0.1674, 0.2352, 0.1291], ["H", "2i", 0.2188, 0.0057, 0.0057], ["H", "2i", 0.2758, 0.1198, 0.3693], ["Ga", "2i", 0.418, 0.1861, 0.7612], ["Ge", "2i", 0.2149, 0.5302, 0.8151], ["Ge", "2i", 0.2515, 0.6795, 0.469], ["C", "2i", 0.1127, 0.0632, 0.0759], ["O", "2i", 0.0532, 0.5237, 0.2184], ["O", "2i", 0.2124, 0.9031, 0.6218], ["O", "2i", 0.2574, 0.3288, 0.846], ["O", "2i", 0.2433, 0.5102, 0.577], ["O", "2i", 0.3742, 0.7823, 0.0332], ["O", "2i", 0.4939, 0.76, 0.4368]], "relaxed_in": "r²SCAN+rVV10", "starting_structure": "a calculated one from the Materials Project"}, "ground_state": {"method": "r²SCAN+rVV10", "program": "dft", "energy_above_hull_meV_per_atom": 56, "magnetic_order": "none"}, "notes_on_the_results": {"notes": ["Without the coupling, neither edge is a threefold level that lies clear of the other bands, so no split-off energy is given."]}, "run_times": {"this_property": ["r²SCAN single point, 2 runs (32 atoms): 7 s (36 k-points) and 17 s (150 k-points) on 16 vCPUs (AMD EPYC).", "r²SCAN single point with band energies, 2 runs (32 atoms, 36 k-points): 12 s (bands at 29 k-points) and 13 s (bands at 125 k-points) on 16 vCPUs (AMD EPYC).", "r²SCAN+SOC single point with band energies (32 atoms, 36 k-points, with a search for the band edges over many further k-points): 27 s on 16 vCPUs (AMD EPYC).", "Together these used 20 vCPU-minutes."]}}